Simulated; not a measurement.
{"formula": "TiV2Se4", "space_group": "Fdd2", "property": "refractive index and optical absorption", "method": {"name": "r²SCAN by independent particles, moved to HSE06's gap, without excitons, local fields, phonons or spin–orbit coupling", "program": "dft", "known_error": "We have no test on magnets, and in our tests on 54 other crystals with direct gaps over 1.2 eV, it missed the refractive index measured below the gap by 3% on average."}, "notes": ["HSE06 can open a false gap in a magnetic chalcogenide, pnictide or intermetallic compound of V, Cr, Fe, Co or Ni that is really a metal, or make a real gap far too wide: in one of our tests three times the measured one.", "The onsets share the error of HSE06's gap. In our tests on 44 magnetic insulators of 3d metals, HSE06 missed the measured gap, mostly an edge of absorption, by 0.7 eV on average, and was usually too wide.", "Coordinates of k are in the reciprocal axes of the conventional cell.", "The remaining notes are on the crystal's structure and ground state.", "r²SCAN can choose the wrong magnetic order, or give one to a crystal that really has none."], "caution": "Some of these results are doubtful; see the notes after them.", "structure": {"cell": {"a": 11.91, "b": 12.646, "c": 7.482}, "sites": [["Ti", "8a", 0, 0, 0], ["V", "16b", 0.0033, 0.2429, 0.7854], ["Se", "16b", 0.1218, 0.3297, 0.0312], ["Se", "16b", 0.1235, 0.0843, 0.2813]], "relaxed_in": "r²SCAN", "starting_structure": "a calculated one from the Alexandria database"}, "values": {"refractive_index_at_long_wavelengths": 3.71, "electronic_permittivity": 13.8, "refractive_index_at_589_nm": 3.45, "refractive_index_at_589_nm_by_polarisation": {"along a": 3.79, "along b": 3.34, "along c": 3.22}, "birefringence_at_long_wavelengths": 0.454, "birefringence_at_589_nm": 0.566, "abbe_number": null, "onset_of_direct_absorption_at_1_per_μm_eV": 1.41, "onset_above_band_gap_eV": 0.22, "onset_of_direct_absorption_at_10_per_μm_eV": 1.47, "direct_absorption_at_589_nm_per_μm": 44, "efficiency_of_an_ideal_solar_cell_0.5_μm_thick_by_direct_absorption_percent": 26.6}, "ground_state": {"method": "r²SCAN", "program": "dft", "energy_above_hull_meV_per_atom": 21, "magnetic_order": "antiferromagnetic"}, "notes_on_the_results": {"notes": ["Every transition is moved up by 0.78 eV, which makes the least direct gap 1.41 eV, as in HSE06. The band gap in HSE06 is 1.19 eV, and without phonons nothing is absorbed between the two.", "The transition across r²SCAN's least direct gap, at a point near k = (0.64, 0.47, 0.35), is weak: its Kane energy 2|p|²/m is 0.02 eV, as a mean over polarisations (0.01 along a, 0.04 along b and 0.02 along c). No transition at that point up to 3.0 eV higher has a mean Kane energy of 1 eV. But absorption is strong just above that gap, so the transition across the least direct gap doesn't describe the edge.", "Up to 8 eV, the mean ε₂, smoothed by 0.1 eV, has peaks of 19 at 1.7 eV and 9.5 at 4.7 eV.", "Light of 589 nm lies above the direct gap, so the index there is the real part of a complex one, which we haven't tested and which can change fast with the wavelength. The mean index doesn't rise from 656 nm to 486, where it is 3.81 and 2.90, so it has no Abbe number.", "Sunlight (AM1.5G) offers 40.6 mA/cm² above the band gap of 1.19 eV, of which a film 500 nm thick on a mirror, with no reflection at its front, absorbs 32.6 by direct transitions. With only the radiative loss of a perfect absorber with that gap, a film's efficiency would be 26.6%. That is as uncertain as the absorption near the edge.", "The shift exceeds the gap that it corrects, so the strength of the absorption near the edge is uncertain. Where that absorption is strong, the index is uncertain too, even at long wavelengths. In a magnet one shift for all transitions is crude, and those within an ion's own shell, which colour many such crystals, are missing.", "The remaining notes are on the crystal's structure and ground state.", "The crystal's relaxation began in space group Cc with 14 atoms in the primitive cell, and ended within 0.03 Å of the higher symmetry of space group Fdd2.", "Without a U, the gap in r²SCAN of a compound with moments on an open d shell can be several times too narrow."]}, "run_times": {"this_property": ["HSE06 single point with band energies (14 atoms, 3×3×3 k-mesh, bands at 8 k-points, spin-polarised): 96 s on 16 vCPUs (Intel Xeon).", "r²SCAN single point with independent-particle optics (14 atoms, 189 k-points, 187 bands, k·p interpolation between the k-points, spin-polarised): 5.7 min on 16 vCPUs (Intel Xeon).", "r²SCAN single point with independent-particle optics (14 atoms, 189 k-points, 1 k-point for the optics, 50 empty bands, spin-polarised): 3.0 min on 16 vCPUs (Intel Xeon).", "Together these used 2.7 vCPU-hours."]}}